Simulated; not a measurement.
{"formula": "LaYAuSi3", "space_group": "Fmmm", "property": "Bader charges", "method": {"name": "r²SCAN, with Bader's analysis of the density", "program": "our DFT code", "known_error": "In our tests on over 100 crystals, our DFT code's and VASP's mean charges of an element differed by 0.01 e in the median, and by about 0.3 e at most, in perchlorates, where our DFT code's match a calculation with all the electrons."}, "notes": ["Sites are numbered by element in the order of the structure's list, and are given only where an element's atoms differ by 0.05 e or more.", "A Bader charge is not an oxidation state: in a salt it's usually smaller, and in an alloy it also counts how the atoms share the space.", "Our own script averages the atoms' charges, and gives any maximum of the density on a bond between two like atoms of a non-metal or metalloid to those atoms.", "Electrons between the atoms, as in an electride, count as an atom's unless the density has a maximum there.", "The values leave out spin–orbit coupling."], "structure": {"cell": {"a": 8.282, "b": 8.627, "c": 14.253}, "sites": [["La", "8f", 0.25, 0.25, 0.25], ["Y", "8h", 0, 0.2416, 0], ["Au", "8i", 0, 0, 0.3373], ["Si", "8i", 0, 0, 0.1634], ["Si", "16n", 0.2455, 0, 0.0811]], "relaxed_in": "r²SCAN", "starting_structure": "a calculated one from the Open Quantum Materials Database"}, "values": {"mean_charges_e": {"La": 1.51, "Y": 1.69, "Au": -1.59, "Si": -0.53}, "charges_of_unlike_sites_e": {"Si1": -0.58, "Si2": -0.51}, "mean_basin_volumes_Å3": {"La": 21.6, "Y": 16.6, "Au": 26.9, "Si": 20.7}}, "ground_state": {"method": "r²SCAN", "program": "our DFT code", "energy_above_hull_meV_per_atom": 23, "magnetic_order": "none"}, "run_times": {"this_property": ["Our DFT code, r²SCAN single point with Bader charges (12 atoms, 360 k-points): 10 s on 16 vCPUs (Intel Xeon)."]}}